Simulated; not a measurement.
{"material": "amorphous SiO₂/largely crystalline HfO₂ with an oxide layer of 75% Mg and 25% Sr", "family": "dipole layers between amorphous silica and largely crystalline hafnia", "design": {"dopant": "Sr", "codopant": "Mg", "share": 75}, "added_cations_1e14_per_cm2": {"Mg": 5.44, "Sr": 1.81}, "method": "Learned potentials made this structure. NEP89 quenched the two films, and PET-MAD relaxed them, and then, with every mass set to 25 u, melted the middle of the stack at 5000 K, held it at 3200 K for 4.5 ps, cooled it to 1400 K in 9 ps and then to 100 K, and relaxed it. r²SCAN at 500 eV (PAW, Γ point, dipole correction) then relaxed it for up to 12 steps, towards 0.12 eV/Å. Atoms tagged 0 stayed where the potentials put them, and those tagged 2 moved as one body. The undoped stacks' and crystalline oxides' values were calculated beforehand in the DFT code, with the same PAW files. A threshold shift is the vacuum step of a blank, which is the same stack with a layer of HfO₂, less this stack's.", "check_against_measurements": "This method missed its check: for six elements, differences between mean shifts were 0.32 V off, where 0.25 was allowed and predicting no change gives 0.44. That supports a large change's direction, and not its size. The other quantities are unchecked. Measured with Sr alone, in other stacks: the most negative of five caps of unknown dose (Kirsch et al., Applied Physics Letters, 2008), whose shifts were 0.25 to 0.6 V in size (Sivasubramani et al., VLSI Symposium 2007).", "limits": "There is no silicon channel, gate metal or fixed charge, and the layer was put at the interface by hand. The potentials have no explicit long-range electrostatics. PET-MAD's energies favour large dipoles more than r²SCAN's do, so it probably exaggerates differences between layers. The slab's free faces can set its gap. The melt's height is fixed by an assumed volume for each oxide, which the added thickness mostly repeats.", "note": "This is one small glass. Its step scatters from glass to glass by 0.6 to 1.2 V, depending on the layer, so only the mean of many is a prediction. A state's shares are as the DFT code divides it among the atoms, and another division would give other shares.", "zero_of_the_shifts": "The blank only adds HfO₂ to HfO₂, which should shift nothing, yet its vacuum step lies 0.26 ± 0.05 V from that of the stack with no layer, for an unknown cause. So the zero of these shifts is unsure by about that much, and those from the blank were mostly more negative than the measured ones.", "threshold_shift_of_all_cells_V": {"mean": -0.595, "standard_error": 0.08, "cells": 128, "mean_from_the_stack_with_no_layer": -0.33}, "r2SCAN": {"vacuum_step_hafnia_less_silica_eV": -0.703, "slab_gap_eV": 4.062, "highest_filled_state_shares": {"Si": 0.02, "O": 0.96, "Hf": 0.01, "Sr": 0.0, "Mg": 0.02}, "lowest_empty_state_shares": {"Si": 0.02, "O": 0.46, "Hf": 0.46, "Sr": 0.02, "Mg": 0.04}, "threshold_shift_V": 0.082, "largest_force_left_eV_per_angstrom": 0.123, "dopants": {"Mg": {"effective_coordination_number": 4.12, "oxygen_bond_angstrom": 2.019, "share_of_its_oxygens_on_Si": 0.76, "share_of_its_oxygens_on_Hf": 0.43}, "Sr": {"effective_coordination_number": 5.35, "oxygen_bond_angstrom": 2.485, "share_of_its_oxygens_on_Si": 0.55, "share_of_its_oxygens_on_Hf": 0.64}}, "Si_O_Si_bridges": 39, "oxygens_on_one_Si": 19, "O_O_bonds": 0}, "structure_from_the_learned_potentials": {"cell_angstrom": [10.5, 10.5, 29.0], "elements": "Si O O Si Si O O O O Si O O O Si O Si O Si O O O O Si O Si Si Si Si O O Si O O O Si Si Si Si O O O O Si O O O Si O O O O O O O O Si O O O O O O O O O Si O Si O Si O Si O O O Hf O O Hf O Hf Hf Hf O O Hf Hf O Hf O O O Hf O Hf O O O O O Hf Hf O O Hf O Hf O O O O O O Hf Hf O O Hf O O O O O Hf O Hf O O O Hf O Hf O O O Hf Hf O O Hf O O O O Sr Sr O O Mg Mg O O O Mg O O O Mg Mg Mg", "tags": "0111101011101010110111000111001100110100100001010011111111011110001000012122112121212112222112111121222122111121111221221211222222122112121121211111111111111111", "positions_angstrom": [[6.169, 8.598, 8.874], [10.494, 9.88, 12.407], [9.672, 3.183, 10.001], [9.825, 9.758, 10.983], [7.85, 5.797, 12.866], [3.147, 6.063, 7.115], [3.046, 5.1, 11.003], [7.966, 6.501, 6.371], [5.648, 8.277, 10.356], [6.641, 8.907, 14.593], [7.133, 5.74, 17.817], [3.481, 0.656, 8.534], [7.186, 4.664, 13.861], [1.668, 5.991, 7.805], [4.265, 0.901, 13.1], [1.436, 3.488, 6.506], [1.933, 3.017, 12.286], [3.095, 3.529, 11.271], [7.749, 8.847, 9.065], [5.017, 5.008, 15.826], [5.209, 1.078, 10.575], [1.821, 7.1, 12.089], [9.06, 3.06, 6.851], [9.16, 4.525, 7.496], [2.323, 1.757, 8.722], [9.73, 4.174, 11.25], [7.026, 2.059, 16.33], [1.776, 6.083, 10.822], [2.502, 4.258, 5.493], [5.231, 5.897, 5.715], [9.046, 8.086, 9.569], [8.374, 4.943, 11.549], [0.892, 1.212, 9.244], [1.892, 6.64, 9.285], [5.786, 7.978, 11.95], [0.843, 3.326, 13.488], [6.396, 6.218, 6.859], [3.07, 7.213, 13.198], [6.425, 4.864, 7.796], [9.197, 1.808, 7.885], [9.085, 6.558, 13.604], [5.918, 7.503, 7.714], [6.14, 3.351, 7.219], [2.119, 2.193, 7.17], [5.834, 2.175, 8.288], [2.904, 2.794, 9.837], [3.899, 4.96, 6.142], [2.799, 8.464, 14.184], [10.445, 3.09, 5.911], [4.702, 3.563, 6.47], [3.439, 5.768, 13.922], [4.516, 3.219, 12.0], [0.422, 5.21, 10.983], [0.81, 4.818, 14.046], [4.279, 7.556, 12.236], [5.25, 1.68, 12.086], [6.609, 2.117, 12.781], [9.196, 0.671, 10.434], [7.493, 2.953, 6.336], [8.324, 2.123, 15.431], [6.748, 6.707, 12.145], [10.396, 9.038, 9.584], [9.9, 3.213, 12.619], [9.209, 6.753, 8.703], [0.376, 6.528, 6.884], [5.028, 0.92, 8.953], [8.853, 8.374, 11.22], [9.854, 1.72, 9.367], [5.696, 10.062, 8.453], [9.309, 6.097, 7.254], [1.32, 4.409, 7.866], [3.424, 5.41, 15.549], [7.32, 10.084, 21.69], [8.174, 9.412, 14.711], [2.066, 2.348, 23.455], [5.57, 3.719, 21.98], [8.811, 5.286, 15.967], [2.561, 4.103, 16.01], [3.822, 6.303, 23.083], [2.125, 8.652, 19.956], [2.07, 3.718, 21.982], [5.633, 9.668, 17.871], [9.069, 8.97, 21.982], [5.524, 8.692, 19.755], [5.572, 5.158, 23.506], [7.389, 1.942, 19.314], [0.37, 7.692, 19.368], [7.318, 7.558, 21.498], [0.322, 6.305, 23.083], [0.317, 7.557, 21.498], [9.069, 7.599, 23.456], [0.286, 8.094, 15.135], [2.201, 8.688, 16.228], [5.571, 10.408, 23.505], [2.045, 4.596, 18.132], [2.676, 0.24, 15.814], [1.824, 6.222, 19.396], [8.958, 3.454, 19.66], [2.067, 7.598, 23.458], [2.444, 6.636, 16.075], [2.069, 8.969, 21.984], [7.321, 6.304, 23.082], [3.814, 7.557, 21.499], [6.42, 7.374, 14.878], [0.32, 1.055, 23.08], [0.32, 10.082, 21.692], [0.382, 1.937, 19.403], [9.191, 6.267, 19.204], [3.827, 8.617, 17.659], [3.77, 5.727, 18.05], [0.316, 2.306, 21.496], [5.545, 6.18, 19.675], [0.665, 2.876, 17.673], [9.0, 4.758, 17.936], [7.346, 7.307, 19.368], [9.07, 10.408, 23.506], [3.813, 2.306, 21.497], [5.429, 4.658, 18.292], [0.321, 4.834, 21.693], [2.07, 10.407, 23.506], [1.996, 3.463, 19.883], [5.567, 2.349, 23.451], [7.055, 0.778, 17.372], [3.704, 7.356, 19.381], [2.072, 5.156, 23.507], [3.82, 1.055, 23.081], [9.067, 2.349, 23.452], [3.82, 4.833, 21.692], [5.567, 7.599, 23.454], [9.07, 3.72, 21.98], [2.06, 0.899, 19.192], [7.32, 1.056, 23.079], [3.819, 10.082, 21.692], [9.138, 0.952, 19.09], [3.812, 3.155, 18.004], [5.569, 8.97, 21.982], [3.736, 1.898, 19.489], [7.315, 2.309, 21.495], [5.42, 0.806, 19.19], [0.012, 6.104, 15.323], [9.071, 5.158, 23.506], [9.066, 8.654, 19.885], [7.321, 4.835, 21.69], [0.347, 5.475, 17.314], [9.124, 9.888, 16.914], [1.995, 0.19, 13.303], [5.663, 9.749, 15.664], [0.738, 8.693, 17.639], [9.511, 8.513, 13.59], [8.177, 2.783, 13.636], [5.69, 3.373, 19.856], [7.227, 8.534, 17.786], [0.964, 2.117, 14.501], [5.481, 3.711, 14.068], [6.212, 9.17, 12.975], [7.168, 3.21, 17.596], [5.63, 2.25, 15.515], [1.899, 2.173, 16.21], [6.923, 5.808, 15.702], [4.542, 0.647, 15.009]]}, "structure_after_r2SCAN": {"cell_angstrom": [10.5, 10.5, 29.0], "elements": "Si O O Si Si O O O O Si O O O Si O Si O Si O O O O Si O Si Si Si Si O O Si O O O Si Si Si Si O O O O Si O O O Si O O O O O O O O Si O O O O O O O O O Si O Si O Si O Si O O O Hf O O Hf O Hf Hf Hf O O Hf Hf O Hf O O O Hf O Hf O O O O O Hf Hf O O Hf O Hf O O O O O O Hf Hf O O Hf O O O O O Hf O Hf O O O Hf O Hf O O O Hf Hf O O Hf O O O O Sr Sr O O Mg Mg O O O Mg O O O Mg Mg Mg", "tags": "0111101011101010110111000111001100110100100001010011111111011110001000012122112121212112222112111121222122111121111221221211222222122112121121211111111111111111", "positions_angstrom": [[6.169, 8.598, 8.874], [10.46, 9.911, 12.359], [9.715, 3.198, 9.935], [9.797, 9.778, 10.943], [7.827, 5.733, 12.745], [3.147, 6.063, 7.115], [3.038, 5.087, 10.996], [7.966, 6.501, 6.371], [5.579, 8.242, 10.3], [6.571, 8.746, 14.448], [7.114, 5.487, 17.57], [3.481, 0.656, 8.534], [7.178, 4.582, 13.728], [1.668, 5.991, 7.805], [4.228, 0.87, 13.005], [1.436, 3.488, 6.506], [1.932, 2.967, 12.222], [3.104, 3.517, 11.246], [7.749, 8.847, 9.065], [5.022, 4.77, 15.692], [5.2, 1.052, 10.548], [1.793, 7.059, 12.106], [9.06, 3.06, 6.851], [9.16, 4.525, 7.496], [2.323, 1.757, 8.722], [9.734, 4.174, 11.188], [7.006, 1.848, 16.115], [1.772, 6.074, 10.819], [2.502, 4.258, 5.493], [5.231, 5.897, 5.715], [9.047, 8.086, 9.557], [8.348, 4.899, 11.419], [0.892, 1.212, 9.244], [1.892, 6.64, 9.285], [5.724, 7.868, 11.864], [0.833, 3.301, 13.408], [6.396, 6.218, 6.859], [3.079, 7.136, 13.186], [6.425, 4.864, 7.796], [9.197, 1.808, 7.885], [9.055, 6.49, 13.488], [5.918, 7.503, 7.714], [6.14, 3.351, 7.219], [2.119, 2.193, 7.17], [5.834, 2.175, 8.288], [2.928, 2.805, 9.802], [3.899, 4.96, 6.142], [2.848, 8.457, 14.087], [10.445, 3.09, 5.911], [4.702, 3.563, 6.47], [3.494, 5.751, 13.975], [4.522, 3.202, 11.975], [0.409, 5.222, 10.933], [0.82, 4.815, 13.893], [4.244, 7.378, 12.139], [5.246, 1.651, 12.041], [6.63, 2.044, 12.676], [9.154, 0.682, 10.404], [7.493, 2.953, 6.336], [8.324, 1.914, 15.251], [6.748, 6.646, 11.994], [10.376, 9.061, 9.549], [9.896, 3.195, 12.535], [9.209, 6.753, 8.703], [0.376, 6.528, 6.884], [5.028, 0.92, 8.953], [8.862, 8.367, 11.205], [9.854, 1.72, 9.367], [5.696, 10.062, 8.453], [9.309, 6.097, 7.254], [1.32, 4.409, 7.866], [3.401, 5.379, 15.639], [7.221, 9.771, 21.381], [8.091, 9.258, 14.558], [1.967, 2.036, 23.146], [5.471, 3.407, 21.671], [8.926, 5.111, 15.794], [2.403, 4.073, 15.892], [3.723, 5.991, 22.774], [2.023, 8.389, 19.64], [1.97, 3.406, 21.673], [5.568, 9.438, 17.617], [8.97, 8.657, 21.674], [5.444, 8.424, 19.481], [5.473, 4.845, 23.197], [7.251, 1.707, 19.05], [0.277, 7.3, 19.036], [7.219, 7.245, 21.189], [0.223, 5.992, 22.774], [0.218, 7.244, 21.189], [8.97, 7.287, 23.147], [0.228, 8.107, 14.932], [2.106, 8.654, 16.062], [5.472, 10.096, 23.196], [1.935, 4.44, 17.959], [2.627, 0.192, 15.659], [1.945, 5.93, 19.288], [8.871, 3.159, 19.448], [1.968, 7.286, 23.149], [2.203, 6.598, 15.845], [1.97, 8.656, 21.675], [7.222, 5.992, 22.773], [3.715, 7.244, 21.19], [6.358, 7.203, 14.716], [0.221, 0.743, 22.771], [0.22, 9.77, 21.383], [0.187, 1.767, 19.111], [9.05, 5.905, 19.127], [3.745, 8.462, 17.394], [3.677, 5.626, 17.478], [0.217, 1.994, 21.187], [5.369, 5.902, 19.306], [0.33, 3.004, 17.497], [9.035, 4.506, 17.728], [7.274, 7.02, 19.078], [8.97, 10.095, 23.197], [3.714, 1.994, 21.188], [5.362, 4.431, 17.936], [0.222, 4.521, 21.384], [1.971, 10.094, 23.198], [1.912, 3.175, 19.604], [5.468, 2.037, 23.142], [6.983, 0.56, 17.149], [3.631, 7.172, 19.077], [1.973, 4.844, 23.198], [3.721, 0.743, 22.772], [8.968, 2.037, 23.143], [3.721, 4.52, 21.383], [5.468, 7.287, 23.145], [8.971, 3.408, 21.671], [1.868, 0.82, 18.556], [7.221, 0.744, 22.77], [3.72, 9.77, 21.384], [9.035, 0.711, 18.802], [3.679, 3.001, 17.731], [5.47, 8.658, 21.672], [3.573, 1.671, 19.15], [7.216, 1.996, 21.186], [5.247, 0.57, 18.885], [0.078, 6.104, 15.196], [8.972, 4.846, 23.197], [9.002, 8.343, 19.542], [7.222, 4.523, 21.381], [0.295, 5.638, 17.356], [9.064, 9.644, 16.745], [1.975, 0.162, 13.187], [5.57, 9.573, 15.49], [0.626, 8.488, 17.442], [9.455, 8.447, 13.412], [8.183, 2.712, 13.522], [5.594, 3.113, 19.526], [7.147, 8.274, 17.518], [0.918, 2.086, 14.415], [5.426, 3.671, 13.977], [6.112, 9.075, 12.869], [7.133, 2.993, 17.364], [5.608, 2.086, 15.34], [1.86, 2.069, 16.114], [7.0, 5.662, 15.527], [4.492, 0.525, 14.878]]}, "run_times": ["melt and quench of 2 cells with the learned potential PET-MAD, 64 runs (160 atoms): 2,382 to 5,599 s each on 4 vCPUs (AMD EPYC, Intel Xeon).", "r²SCAN relaxation, 128 runs (160 atoms): 110 to 929 s each on 16 vCPUs (AMD EPYC, Intel Xeon).", "HSE06 single point, 4 runs (160 atoms): 426 to 671 s each on 16 vCPUs (AMD EPYC)."]}